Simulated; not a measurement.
{"formula": "Ti3SiN", "space_group": "Cmcm", "property": "surface energy and work function", "of": {"face": "(1 3 0)", "termination": "Si, with Ti at 0.20 Å beneath it as cut"}, "method": {"name": "r²SCAN on a slab", "program": "dft", "known_error": "In our r²SCAN tests, work functions were 0.2 eV too low on average and up to 0.7 (37 faces of 16 crystals), and five elements' mean surface energies within 21% of measurement; compounds' are untested."}, "notes": ["The surface stress is rough: in our test on one face of a metal, it went from 0.8 to 1.9 N/m with the mesh and the thickness.", "The cut breaks 32.1 Ti–Ti (2.81 to 3.12 Å), 14.2 Ti–Si (2.56 to 3.16 Å) and 7.1 Ti–N (2.10 Å) bonds per nm², for the two new faces together.", "The slab is bare and stoichiometric. A learned potential (PET-OMat) chose its cut and starting positions, from which r²SCAN relaxed it. A reconstruction may have been missed, and no other thickness was tried."], "values": {"surface_energy_J_per_m2": 1.88, "work_function_eV": 4.05, "tensile_surface_stress_averaged_over_directions_N_per_m": 2.3, "outer_atoms_move_out_from_slab_middle_A": {"Si": 0.12}}, "structure": {"cell": {"a": 3.123, "b": 10.369, "c": 8.037}, "sites": [["Ti", "4c", 0, 0.0503, 0.25], ["Ti", "8f", 0, 0.37, 0.0483], ["Si", "4c", 0, 0.7458, 0.25], ["N", "4a", 0, 0, 0]], "relaxed_in": "r²SCAN", "starting_structure": "a calculated one, made by putting other elements into a structure from the Materials Project or the Crystallography Open Database and relaxing it with the learned potential PET-OMat", "slab": {"atoms": 50, "thickness_A": 11.6, "surface_cell": {"a": 6.99, "b": 8.04, "gamma": 90.0}}}, "ground_state": {"method": "r²SCAN", "program": "dft", "energy_above_hull_meV_per_atom": 0, "magnetic_order": "none"}, "run_times": {"this_property": ["The learned potential PET-OMat, first guess at the structure, which DFT may not use (10 atoms): 6 s on 4 vCPUs (AMD EPYC).", "The learned potential PET-OMat, screening and relaxations of candidate slabs, 3 runs (at most 112 atoms): from 28 s (1 face) to 4.5 min (14 faces) on 16 vCPUs (AMD EPYC), summing to 6.1 min.", "r²SCAN relaxation in a fixed cell (50 atoms, 30 k-points, cell with vacuum, 5 steps): 4 s on one H100 GPU.", "r²SCAN single point (50 atoms, 56 k-points, cell with vacuum): 45 s on 16 vCPUs (AMD EPYC).", "r²SCAN single point, 2 runs (10 atoms): 43 s (1,568 k-points) and 46 s (1,620 k-points) on 4 vCPUs (Intel Xeon 6975P-C).", "r²SCAN relaxation in a fixed cell, 3 runs (cell with vacuum, 5 steps): from 32 s (30 atoms, 60 k-points) to 1.9 min (60 atoms, 30 k-points) on 16 vCPUs (Intel Xeon), summing to 3.8 min.", "r²SCAN single point, 5 runs: from 12 s (10 atoms, 1,638 k-points) to 66 s (60 atoms, 63 k-points, cell with vacuum) on 16 vCPUs, summing to 3.3 min.", "Together these used 3.8 vCPU-hours and 4 s of an H100.", "These runs were for 4 cuts of its faces together."]}}